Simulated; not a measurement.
{"title": "Electromigration barriers: the Rh adatom on RhAl(210)", "crystal": {"formula": "RhAl", "structure": "CsCl type", "space group": "Pm-3m (221)", "r²SCAN conventional cell's edges in Å, and its angles": [2.978, 2.978, 2.978, 90.0, 90.0, 90.0]}, "face": "An ideal cut, bare and relaxed, with no search for a reconstruction or segregation. It has Al outermost. Of this plane's 2 ideal cuts it's the lowest in r²SCAN, at the exact composition. Those cuts are all between whole layers. A face with only part of its top layer wasn't among them, and can be lower.", "method": "Plane-wave PAW DFT, in a periodic slab of 84 atoms, 8.5 Å thick, with its lowest layers held, about 15 Å of vacuum and a dipole correction, at the perfect crystal's lattice at 0 K, with no spin–orbit coupling or zero-point energy. The learned potential PET-MAD proposed the starting structures, and gives none of the values. Structures and vibrations are r²SCAN's, without spin, with 0.25 eV of Gaussian smearing and k-points about 0.24 Å⁻¹ apart. Energies are single points on an interpolated mesh that is twice as fine, extrapolated from 0.15 eV of smearing to none, each with a search for lower electronic and magnetic states at 0.28 Å⁻¹. PBEsol and RPBE take those structures, scaled to their own volumes of the crystal. The smooth cutoff's middle is 450 eV in r²SCAN and 360 eV in the others.", "lab_check": "This method missed its lab check. The main method differed from 11 measured barriers of a metal's own adatom, on faces of Al, Cu, Ir, Rh and W, by 22% on average (9 too high), and gave no value for 1 more. Our limit for passing is 20%. Vacancies, formation energies and compounds' faces are unchecked.", "our_tests": "In r²SCAN, on pure metals, larger slabs moved 47 defects' easiest barriers on average by 5% of their mean size (0.29 eV at most, and 8 by over 10%), their formation energies by 10% (0.22 eV, and 22), and 39 activation energies by 4% (0.28 eV, and 7). Denser k-points moved barriers and activation energies by under 1% on average, and δD's prefactor by up to twofold. Compounds' faces weren't tested so. A search can miss a lower form or route. ", "about": "As this defect travels it carries 1 Rh atom with it. A migration barrier is the highest saddle of the lowest route found on which the defect advances without end, over the lowest form that has the same atoms, which needn't lie on that route. How much it carries depends on its number too, so the activation energy adds its formation energy, with atoms taken from or given to the bulk. That is an effective energy at 300 °C, with the chemical potentials that the bulk's single defects set at the exact composition. δD is its number per area in equilibrium, with its vibrations' entropy, times its diffusion coefficient and an atom's volume, on a terrace with no steps or thermal expansion. Neither δD nor the activation energy is given where it forms for under 0.15 eV in this slab, since a face with so cheap a defect wouldn't stay as it was cut. Rates are from classical harmonic transition-state theory, with the forms in equilibrium with each other, and are poor for barriers under about 0.15 eV. All methods use r²SCAN's vibrations of all the free atoms, in which any mode under 0.9 THz counts as that, but for a saddle's unstable one. Diffusion is that of a walk on the listed hops. A hop with no prefactor of its own takes that of r²SCAN's limiting one, and a form with no vibrations of its own takes the entropy of r²SCAN's lowest. The walk's count of parallel paths can be threefold off. The temperatures stand for a working chip, an accelerated test and the hottest step in making its wiring, at zero pressure. The current's force isn't calculated here. Lengths are in Å, volumes in Å³, charges in e and moments in μB. Bader charges are rough, and are left out where the program found their basins unstable.", "search": {"about": "The potential tried the extra atom's hops, alone and in exchange with a neighbour. The defect could have at most two further misplaced atoms or empty sites, within about 5 Å, and no deeper than 1.6 Å. That width left out its displaced neighbours. A second search, from another seed, went on from the first. It sought no saddle over 7 eV. r²SCAN screened the likely hops by single points, and refined the lowest routes by climbing-image elastic bands.", "on the potential": {"forms": 7, "elastic bands": 116}, "in r²SCAN": {"single points": 12, "relaxations": 6, "elastic bands": 8}}, "supercell": [[8.9356, -6.6602, 0.0], [8.9356, 6.6602, 0.0], [0.0, 0.0, 24.0]], "top layers of the clean face, in r²SCAN": {"Al": {"mean Bader charge": 1.72}, "Rh": {"mean Bader charge": -2.34}}, "forms, with energies over each method's lowest": [{"form": 1, "energy, eV": {"r²SCAN": 0.0, "PBEsol": 0.0, "RPBE": 0.0}, "in r²SCAN": {"parts": [{"part": "Rh adatom", "height over the top": 0.62, "straight beneath": "Rh, 6.5 down", "neighbours": {"Al": "4 at 2.45", "Rh": "1 at 2.79, 1 at 3.04"}, "Bader charge": -1.8}], "structure": {"elements, in order": "Al18Rh18Al24Rh25", "positions": [[10.4249, -1.998, 7.166], [10.4249, -4.6621, 8.4981], [10.4249, -0.666, 9.8301], [13.4034, -1.998, 7.166], [4.4678, 1.9981, 8.4981], [13.4034, -0.666, 9.8301], [7.4464, 4.6622, 7.166], [7.4464, 1.9981, 8.4981], [16.382, -0.666, 9.8301], [10.4249, 4.6622, 7.166], [10.4249, 1.9981, 8.4981], [1.4893, -0.666, 9.8301], [4.4678, -1.998, 7.166], [13.4034, 1.9981, 8.4981], [4.4678, -0.666, 9.8301], [7.4464, -1.998, 7.166], [7.4464, -4.6621, 8.4981], [7.4464, -0.666, 9.8301], [8.9356, -3.9961, 6.5], [0.0, 0.0, 7.832], [8.9356, -2.6641, 9.1641], [11.9142, -3.9961, 6.5], [2.9785, 0.0, 7.832], [11.9142, -2.6641, 9.1641], [5.9571, 2.6641, 6.5], [5.9571, 0.0, 7.832], [5.9571, 3.9961, 9.1641], [8.9356, 2.6641, 6.5], [8.9356, 0.0, 7.832], [8.9356, 3.9961, 9.1641], [11.9142, 2.6641, 6.5], [11.9142, 0.0, 7.832], [11.9142, 3.9961, 9.1641], [5.9571, -3.9961, 6.5], [14.8927, 0.0, 7.832], [5.9571, -2.6641, 9.1641], [10.4133, -3.3043, 11.1552], [1.4881, 0.7081, 12.491], [10.3835, -1.9606, 13.9236], [10.4747, -4.6969, 15.1122], [13.415, -3.3042, 11.1552], [4.469, 0.7081, 12.491], [13.4447, -1.9606, 13.9233], [4.4179, 1.9631, 15.1124], [7.4553, 3.3546, 11.1718], [7.4437, 0.6913, 12.4871], [7.4806, 4.746, 13.9247], [7.4405, 1.8486, 15.0356], [10.4277, 3.3512, 11.177], [10.4316, 0.6777, 12.4985], [10.4284, 4.7464, 13.929], [10.4268, 1.8223, 15.0457], [4.4651, -3.3091, 11.177], [13.3967, 0.6777, 12.4985], [4.4643, -1.9138, 13.9289], [13.4016, 1.8222, 15.0457], [7.4374, -3.3056, 11.1718], [16.3846, 0.6913, 12.4872], [7.4123, -1.9143, 13.9247], [7.4523, -4.8116, 15.0356], [8.9311, -5.3004, 10.5257], [8.9319, -1.3191, 11.808], [8.9069, -3.8868, 13.1998], [8.9677, -6.5845, 14.3939], [2.9786, 1.3582, 10.5251], [11.9141, -1.3194, 11.8032], [11.9142, -3.9216, 13.1065], [2.9785, 0.0523, 14.3768], [5.9616, 1.3599, 10.5257], [14.8964, -1.3191, 11.808], [5.9858, 2.7735, 13.2], [5.9251, 0.0758, 14.3939], [8.9395, 1.3651, 10.5411], [8.9425, 5.3432, 11.8065], [8.9522, 2.7786, 13.2384], [8.9191, 0.0291, 14.3906], [11.9142, 1.3673, 10.5409], [2.9786, -1.3281, 11.8059], [11.9143, 2.7619, 13.2459], [11.9141, 0.0007, 14.4365], [14.8888, 1.3652, 10.5412], [5.9502, -1.317, 11.8066], [5.9405, -3.8817, 13.2384], [14.9092, 0.029, 14.3907], [2.9787, 3.8732, 15.6584]]}}}, {"form": 2, "energy, eV": {"r²SCAN": 1.35, "PBEsol": 1.44, "RPBE": 1.14}, "in r²SCAN": {"parts": [{"part": "Rh adatom", "height over the top": 1.67, "straight beneath": "Rh, 6.2 down", "neighbours": {"Al": "2 at 2.30", "Rh": "1 at 2.60"}}]}}, {"form": 3, "energy, eV": {"r²SCAN": 1.45, "PBEsol": 1.27, "RPBE": 1.33}, "in r²SCAN": {"parts": [{"part": "Rh on Al's site", "site's depth under the top": 0.0}, {"part": "Al adatom", "height over the top": 1.25, "straight beneath": "no atom", "neighbours": {"Rh": "1 at 2.34, 2 at 2.42"}}], "the parts' distances from each other, from an antisite's lattice site": [2.23]}}], "hops, with energies likewise": [{"hop": 1, "from form": 3, "to form": 1, "moves": ["Al goes 2.3 Å, from off the sites to Al's site", "Rh goes 2.29 Å, from Al's site to off the sites"], "saddle, eV": {"r²SCAN": 1.56, "PBEsol": 1.48, "RPBE": 1.42}, "r²SCAN Vineyard prefactor from form 1, THz": 18.0}, {"hop": 2, "from form": 1, "to form": 1, "moves": ["Rh goes 2.98 Å"], "saddle, eV": {"r²SCAN": 1.67, "PBEsol": 1.67, "RPBE": 1.52}, "r²SCAN Vineyard prefactor from form 1, THz": 10.0}, {"hop": 3, "from form": 1, "to form": 2, "moves": ["Rh goes 2.96 Å"], "saddle, eV": {"r²SCAN": 1.75, "PBEsol": 1.87, "RPBE": 1.5}}, {"hop": 4, "from form": 2, "to form": 2, "moves": ["Rh goes 2.98 Å"], "saddle, eV": {"r²SCAN": 2.18, "PBEsol": 2.27, "RPBE": 2.03}}, {"hop": 5, "from form": 2, "to form": 1, "moves": ["Rh goes 4.04 Å"], "saddle, eV": {"r²SCAN": 2.51, "PBEsol": 2.58, "RPBE": 2.38}, "r²SCAN Vineyard prefactor from form 1, THz": 26.0}], "directions": {"along [001]": {"the hops in one period of r²SCAN's route, each in some orientation and sense": [1, 1], "limiting hop": {"r²SCAN": 1, "PBEsol": 1, "RPBE": 1}, "migration barrier, eV": {"r²SCAN": 1.56, "PBEsol": 1.48, "RPBE": 1.42, "spread": "0.14 eV, or 10% of their mean size"}, "activation energy, with its formation, eV": {"r²SCAN": 2.19, "PBEsol": 2.16, "RPBE": 1.85, "spread": "0.34 eV, or 17% of their mean size"}, "rates": {"r²SCAN unstable mode, i THz": 1.4, "r²SCAN Vineyard prefactor from form 1, in the fixed cell, THz": 18.0, "log10 of the passages over one such saddle each way, per second, over the number of defects in the lowest form": {"100 °C": {"r²SCAN": -7.8, "PBEsol": -6.7, "RPBE": -5.9, "spread": 1.9}, "300 °C": {"r²SCAN": -0.5, "PBEsol": 0.2, "RPBE": 0.8, "spread": 1.3}, "400 °C": {"r²SCAN": 1.6, "PBEsol": 2.2, "RPBE": 2.6, "spread": 1.0}}}, "log10 of the defect's own diffusion coefficient at 300 °C, in cm²/s": {"r²SCAN": -15.8, "PBEsol": -15.1, "RPBE": -14.5}, "log10 of δD, in cm³/s": {"100 °C": {"r²SCAN": -38.8, "PBEsol": -38.5, "RPBE": -34.2, "spread": 4.6}, "300 °C": {"r²SCAN": -28.4, "PBEsol": -28.3, "RPBE": -25.4, "spread": 3.0}, "400 °C": {"r²SCAN": -25.6, "PBEsol": -25.4, "RPBE": -23.0, "spread": 2.6}}, "limiting saddle, in r²SCAN": {"moving atoms": [{"element": "Al", "off the straight line": 0.19, "neighbours": {"Rh": "1 at 2.33, 1 at 2.38, 1 at 2.44"}, "Bader charge": 1.29}, {"element": "Rh", "off the straight line": 0.24, "neighbours": {"Al": "1 at 2.33, 1 at 2.41, 1 at 2.66", "Rh": "1 at 2.67, 1 at 2.88"}, "Bader charge": -1.26}], "structure": {"elements, in order": "Al18Rh18Al24Rh25", "positions": [[10.4249, -1.998, 7.166], [10.4249, -4.6621, 8.4981], [10.4249, -0.666, 9.8301], [13.4034, -1.998, 7.166], [4.4678, 1.9981, 8.4981], [13.4034, -0.666, 9.8301], [7.4464, 4.6622, 7.166], [7.4464, 1.9981, 8.4981], [16.382, -0.666, 9.8301], [10.4249, 4.6622, 7.166], [10.4249, 1.9981, 8.4981], [1.4893, -0.666, 9.8301], [4.4678, -1.998, 7.166], [13.4034, 1.9981, 8.4981], [4.4678, -0.666, 9.8301], [7.4464, -1.998, 7.166], [7.4464, -4.6621, 8.4981], [7.4464, -0.666, 9.8301], [8.9356, -3.9961, 6.5], [0.0, 0.0, 7.832], [8.9356, -2.6641, 9.1641], [11.9142, -3.9961, 6.5], [2.9785, 0.0, 7.832], [11.9142, -2.6641, 9.1641], [5.9571, 2.6641, 6.5], [5.9571, 0.0, 7.832], [5.9571, 3.9961, 9.1641], [8.9356, 2.6641, 6.5], [8.9356, 0.0, 7.832], [8.9356, 3.9961, 9.1641], [11.9142, 2.6641, 6.5], [11.9142, 0.0, 7.832], [11.9142, 3.9961, 9.1641], [5.9571, -3.9961, 6.5], [14.8927, 0.0, 7.832], [5.9571, -2.6641, 9.1641], [10.417, -3.3088, 11.1586], [1.4716, 0.7383, 12.5114], [10.4333, -2.0397, 14.0468], [13.4157, -3.307, 11.1559], [4.4763, 0.7151, 12.4791], [13.368, -1.9735, 13.9276], [4.3817, 1.9231, 15.1042], [7.4485, 3.3574, 11.1797], [7.4476, 0.689, 12.4863], [7.4509, 4.7371, 13.9214], [7.4626, 1.8331, 15.0389], [10.4249, 3.355, 11.1704], [10.4259, 0.6753, 12.4812], [10.4267, 4.7283, 13.8981], [10.4198, 1.8242, 15.034], [4.4665, -3.3022, 11.1778], [13.3951, 0.6847, 12.4849], [4.442, -1.8948, 13.9201], [13.3822, 1.8237, 15.0451], [7.4573, -3.3105, 11.2004], [16.366, 0.7062, 12.4784], [7.4416, -1.9349, 13.9154], [7.4903, -4.8126, 15.0116], [10.3626, -6.2596, 16.2542], [8.9291, -5.3019, 10.52], [8.941, -1.3202, 11.8084], [8.9342, -3.9039, 13.2093], [8.922, -6.6539, 14.4027], [2.9809, 1.3459, 10.4936], [11.9113, -1.3152, 11.796], [11.9332, -3.923, 13.0625], [2.9341, 0.0475, 14.3659], [5.9666, 1.3637, 10.5299], [14.8946, -1.319, 11.8073], [5.9764, 2.7827, 13.2451], [5.9414, 0.0675, 14.3894], [8.9373, 1.369, 10.5354], [8.9393, 5.3488, 11.8021], [8.948, 2.7763, 13.2272], [8.9388, 0.0085, 14.3808], [11.9128, 1.3715, 10.5348], [2.975, -1.3142, 11.8086], [11.9078, 2.7737, 13.2349], [11.9027, 0.0033, 14.3858], [14.8863, 1.3717, 10.5364], [5.9516, -1.3176, 11.807], [5.93, -3.8743, 13.2514], [14.8741, 0.028, 14.3873], [11.0312, -4.1347, 15.5655]]}}}, "across [001]": {"the hops in one period of r²SCAN's route, each in some orientation and sense": [5, 3], "limiting hop": {"r²SCAN": 5, "PBEsol": 5, "RPBE": 5}, "migration barrier, eV": {"r²SCAN": 2.51, "PBEsol": 2.58, "RPBE": 2.38, "spread": "0.20 eV, or 8% of their mean size"}, "activation energy, with its formation, eV": {"r²SCAN": 3.14, "PBEsol": 3.26, "RPBE": 2.81, "spread": "0.46 eV, or 15% of their mean size"}, "rates": {"r²SCAN unstable mode, i THz": 1.9, "r²SCAN Vineyard prefactor from form 1, in the fixed cell, THz": 26.0, "log10 of the passages over one such saddle each way, per second, over the number of defects in the lowest form": {"100 °C": {"r²SCAN": -20.5, "PBEsol": -21.4, "RPBE": -18.7, "spread": 2.7}, "300 °C": {"r²SCAN": -8.7, "PBEsol": -9.3, "RPBE": -7.5, "spread": 1.8}, "400 °C": {"r²SCAN": -5.4, "PBEsol": -5.9, "RPBE": -4.4, "spread": 1.5}}}, "log10 of the defect's own diffusion coefficient at 300 °C, in cm²/s": {"r²SCAN": -23.0, "PBEsol": -23.6, "RPBE": -21.9}, "log10 of δD, in cm³/s": {"100 °C": {"r²SCAN": -50.5, "PBEsol": -52.2, "RPBE": -46.0, "spread": 6.2}, "300 °C": {"r²SCAN": -35.7, "PBEsol": -36.8, "RPBE": -32.8, "spread": 4.0}, "400 °C": {"r²SCAN": -31.6, "PBEsol": -32.5, "RPBE": -29.1, "spread": 3.4}}, "limiting saddle, in r²SCAN": {"moving atoms": [{"element": "Rh", "off the straight line": 1.49, "neighbours": {"Al": "1 at 2.46, 1 at 2.84", "Rh": "2 at 2.58"}, "Bader charge": -0.57, "moment": 1.01}], "structure": {"elements, in order": "Al18Rh18Al24Rh25", "positions": [[10.4249, -1.998, 7.166], [10.4249, -4.6621, 8.4981], [10.4249, -0.666, 9.8301], [13.4034, -1.998, 7.166], [4.4678, 1.9981, 8.4981], [13.4034, -0.666, 9.8301], [7.4464, 4.6622, 7.166], [7.4464, 1.9981, 8.4981], [16.382, -0.666, 9.8301], [10.4249, 4.6622, 7.166], [10.4249, 1.9981, 8.4981], [1.4893, -0.666, 9.8301], [4.4678, -1.998, 7.166], [13.4034, 1.9981, 8.4981], [4.4678, -0.666, 9.8301], [7.4464, -1.998, 7.166], [7.4464, -4.6621, 8.4981], [7.4464, -0.666, 9.8301], [8.9356, -3.9961, 6.5], [0.0, 0.0, 7.832], [8.9356, -2.6641, 9.1641], [11.9142, -3.9961, 6.5], [2.9785, 0.0, 7.832], [11.9142, -2.6641, 9.1641], [5.9571, 2.6641, 6.5], [5.9571, 0.0, 7.832], [5.9571, 3.9961, 9.1641], [8.9356, 2.6641, 6.5], [8.9356, 0.0, 7.832], [8.9356, 3.9961, 9.1641], [11.9142, 2.6641, 6.5], [11.9142, 0.0, 7.832], [11.9142, 3.9961, 9.1641], [5.9571, -3.9961, 6.5], [14.8927, 0.0, 7.832], [5.9571, -2.6641, 9.1641], [10.4249, -3.3101, 11.1813], [1.4892, 0.695, 12.4803], [10.4249, -1.9392, 13.9413], [10.4249, -4.9012, 15.1114], [13.3966, -3.3076, 11.1755], [4.4931, 0.7045, 12.4552], [13.3909, -1.9309, 13.9241], [4.4968, 1.8477, 15.0263], [7.4522, 3.3604, 11.166], [7.4587, 0.6955, 12.4761], [7.434, 4.7312, 13.9004], [7.4627, 1.8396, 15.0357], [10.4249, 3.3631, 11.1769], [10.4249, 0.6982, 12.484], [10.4249, 4.6797, 14.082], [10.4249, 1.8532, 15.053], [4.4619, -3.2998, 11.166], [13.3911, 0.6955, 12.4761], [4.4801, -1.929, 13.9004], [13.387, 1.8396, 15.0357], [7.4532, -3.3076, 11.1755], [16.3567, 0.7045, 12.4553], [7.4589, -1.9309, 13.9241], [7.4174, -4.8125, 15.0263], [8.9377, -5.2923, 10.5332], [8.9397, -1.3269, 11.811], [8.9388, -3.8937, 13.255], [2.9764, 1.3679, 10.5332], [11.9101, -1.3269, 11.811], [11.911, -3.8937, 13.255], [3.0255, 0.0376, 14.3821], [5.9626, 1.3712, 10.53], [14.8864, -1.32, 11.8001], [5.9644, 2.782, 13.2244], [5.9795, 0.0315, 14.3668], [8.9386, 1.3645, 10.5334], [8.9383, 5.3493, 11.8177], [8.9351, 2.7828, 13.2256], [8.9459, 0.0317, 14.3845], [11.9112, 1.3645, 10.5334], [2.9758, -1.3109, 11.8177], [11.9148, 2.7828, 13.2256], [11.9039, 0.0317, 14.3845], [14.8872, 1.3712, 10.5301], [5.9634, -1.32, 11.8001], [5.9498, -3.8782, 13.2244], [14.8703, 0.0315, 14.3668], [8.8887, -6.6226, 14.3821], [10.425, -7.497, 16.2623]]}}}}, "for reference, copper's adatom on (111), calculated alike": {"migration barrier, eV": {"r²SCAN": 0.05, "PBEsol": 0.05, "RPBE": 0.05}, "activation energy, with its formation, eV": {"r²SCAN": 0.94, "PBEsol": 0.99, "RPBE": 0.75}}, "doubts": ["Some of these results are doubtful; see the notes after them."], "notes_on_the_results": {"doubts": ["The search found other magnetic states, lower by up to 0.18 eV in r²SCAN and 0.03 eV in RPBE. Their energies are used, but their structures weren't relaxed again. r²SCAN tends to overstate metals' magnetism."]}, "run_times": ["r²SCAN relaxation of the crystal, and its stresses in each functional, in the DFT code (2 atoms): 15 s on 16 vCPUs (AMD EPYC).", "r²SCAN relaxation of the clean face in the DFT code (14 atoms): 9 s on 16 vCPUs (AMD EPYC).", "r²SCAN relaxation, 7 runs (84 to 85 atoms): 9 to 15 s each on one H100.", "r²SCAN single point, with a search for lower electronic states, in the DFT code, 9 runs (84 to 85 atoms): 22 to 41 s each on one H100.", "PBEsol single point, with a search for lower electronic states, in the DFT code, 9 runs (84 to 85 atoms): 13 to 33 s each on one H100.", "RPBE single point, with a search for lower electronic states, in the DFT code, 9 runs (84 to 85 atoms): 14 to 32 s each on one H100.", "r²SCAN vibrations in the DFT code (84 atoms): 57 s on one H100.", "search for forms and paths on a learned potential, 2 runs (85 atoms): 332 to 505 s each on 16 vCPUs (Intel Xeon).", "r²SCAN single points on proposed structures in the DFT code, 3 runs (85 atoms): 13 to 26 s each on one H100.", "r²SCAN climbing-image elastic band in the DFT code, 5 runs (85 atoms): 29 to 55 s each on one H100.", "r²SCAN climbing-image elastic band in the DFT code, 3 runs (85 atoms): 418 to 1,780 s each on 16 vCPUs (AMD EPYC).", "r²SCAN vibrations, for some of the atoms, in the DFT code, 10 runs (85 atoms): 101 to 137 s each on one H100."]}